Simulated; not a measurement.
{"formula": "Mg3Pt2", "space_group": "P-3m1", "property": "orbital make-up of the electronic states", "method": {"name": "r²SCAN, with Löwdin's projections of the states", "program": "our DFT code", "known_error": "In our tests on 61 crystals, our DFT code and VASP agreed within 0.05 eV on a centre and 1 point on a share nine times in ten, but another choice of orbitals often changes a share by 10 to 60% of itself, and typically moves a centre by 0.1 eV, or by 0.3 for an early metal's d and 0.7 for a metal's p."}, "notes": ["Our DFT code projects the states on free atoms' orbitals, made orthogonal by Löwdin's method, and our own script averages over energy, so counts and shares are approximate.", "A shell's centre is the mean energy of the middle 80% of its filled states, over all its element's atoms, and its marks are the means around their 10% and 90% points. Its count includes its share of the bonds, so a formally empty shell has one too.", "Energies are from the Fermi level, and states are counted down to −12 eV. A shell may have gaps between its marks, so its centre is a mean and needn't be a level. Weight in a distant band can pull a mark far out, and the centre too.", "Densities of states are of both spins, and are converged to about 5%, except beside narrow peaks and in dips. Those at the Fermi level are averaged over about 0.1 eV, so beside a steep edge they take in its tail.", "These states are calculated without spin–orbit coupling, which would split Pt 5d."], "caution": "Some of these results are doubtful; see the notes after them.", "structure": {"cell": {"a": 4.438, "c": 5.381}, "sites": [["Mg", "1a", 0, 0, 0], ["Mg", "2d", "1/3", "2/3", 0.3504], ["Pt", "2d", "1/3", "2/3", 0.8476]], "relaxed_in": "r²SCAN", "starting_structure": "a calculated one from the Alexandria database"}, "values": {"filled_shells": {"Pt 5d": {"electrons_per_atom": 9.5, "centre_eV": -3.2, "lower_mark_eV": -4.5, "upper_mark_eV": -2.0}}, "states_at_the_fermi_level_per_eV_per_atom": 0.37, "mean_states_per_eV_per_atom_in_ranges_from_the_fermi_level": {"−1.5 to 0 eV": 0.26, "−0.3 to 0 eV": 0.34, "0 to 0.3 eV": 0.39, "0 to 1.5 eV": 0.37}, "shares_at_the_fermi_level_percent": {"Pt 5d": 20, "the rest": 80}, "states_at_the_fermi_level_per_eV_per_atom_of_its_element": {"Pt 5d": 0.18}}, "ground_state": {"method": "r²SCAN", "program": "our DFT code", "energy_above_hull_meV_per_atom": 71, "magnetic_order": "none"}, "notes_on_the_results": {"notes": ["Within 1.5 eV of the Fermi level the density of states, per eV and atom and averaged over about 0.1 eV, is highest (0.43) at +0.80 eV. Within 1.5 eV of the Fermi level it is lowest (0.18) at −0.80 eV.", "The rest of the states lies in shells that aren't named, such as most elements' outer s, or in no orbital, as between the atoms. At the Fermi level it is so large that the named shells are a poor description. Most metals' empty p shells aren't projected on, so their neighbours' counts and shares take in part of that weight.", "The remaining notes are on the crystal's structure and ground state.", "The crystal lies 71 meV per atom above another structure of this formula, one from our own calculations in space group C2/c."]}, "run_times": {"this_property": ["Our DFT code, r²SCAN single point with density of states (5 atoms, 567 k-points, 3,468-point k-mesh for the density of states): 33 s on 4 vCPUs (Intel Xeon)."]}}